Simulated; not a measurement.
{"formula": "Sr2GeO4", "space_group": "Pna2_1", "property": "point defect", "of": {"defect": "As on Ge's site", "site": ["Ge", "4a", 0.0207, 0.2723, 0.6536]}, "method": {"name": "r²SCAN supercell at one k-point, searched from several starting structures in PBEsol, relaxed in VASP, given its energies by single points in our DFT code, corrected for its size, and set against HSE06's band edges", "program": "VASP 6.6.1 for the supercells' structures, with our DFT code for their energies, our DFT code for the band edges and the permittivity, and pydefect 0.10.1 for the correction", "known_error": "Twenty donors' levels were 0.15 eV from measured ones on average, but the seven deeper than 0.1 eV were 0.4 off and the worst 1.4; formation energies were 0.5 eV off for Schottky and Frenkel pairs, nearly all in halides, and a like calculation of neutral oxygen vacancies was 0.8 eV off. All those tests but the oxygen vacancies' had VASP's energies for the supercells, and not our DFT code's. The cells weren't relaxed again in our DFT code, which would usually change the energies only slightly."}, "notes": ["The remaining notes are on the crystal's structure and ground state.", "The gap in r²SCAN is typically 20 to 30% too narrow, by our tests."], "caution": "Some of these results are doubtful; see the notes after them.", "values": {"host_band_gap_eV": 5.47, "stable_charges": [1, -1], "transition_levels": [{"charges": "+1/-1", "above_valence_band_eV": 4.03, "below_conduction_band_eV": 1.44}], "formation_energy_with_fermi_level_at_valence_band_top_eV": {"+1": -3.38, "0": 1.42, "-1": 4.69}, "formation_energy_with_fermi_level_in_mid_gap_eV": -0.64, "growth_for_these_energies": {"favours_the_defect": "most", "chemical_potentials_from_elements_at_0_K_eV": {"As": 0.0, "Ge": -1.36}, "in_equilibrium_with": ["elemental As", "solid SrO from the Materials Project", "solid Sr₃(AsO₄)₂ from the Materials Project"]}}, "structure": {"cell": {"a": 14.306, "b": 5.877, "c": 9.936}, "sites": [["Sr", "4a", 0.0442, 0.2237, 0], ["Sr", "4a", 0.1209, 0.203, 0.3672], ["Sr", "4a", 0.1286, 0.728, 0.7721], ["Sr", "4a", 0.2035, 0.7088, 0.142], ["Ge", "4a", 0.0207, 0.2723, 0.6536], ["Ge", "4a", 0.2355, 0.7188, 0.486], ["O", "4a", 0.005, 0.0458, 0.7651], ["O", "4a", 0.0301, 0.4782, 0.2221], ["O", "4a", 0.0433, 0.7865, 0.0051], ["O", "4a", 0.1232, 0.82, 0.5186], ["O", "4a", 0.1364, 0.3313, 0.6134], ["O", "4a", 0.2025, 0.1444, 0.135], ["O", "4a", 0.2038, 0.4652, 0.9305], ["O", "4a", 0.2478, 0.5074, 0.3624]], "relaxed_in": "r²SCAN", "starting_structure": "a calculated one from the Materials Project"}, "ground_state": {"method": "r²SCAN", "program": "our DFT code", "energy_above_hull_meV_per_atom": 0, "magnetic_order": "none"}, "notes_on_the_results": {"notes": ["Charges from +1 to −1 were calculated, in a supercell of 112 atoms whose images lie 11.5 Å apart. There, at one mean-value k-point, away from Γ, VASP relaxed ten defect structures with PBEsol, and then, with r²SCAN, the best at each charge that the defect held. A relaxation stops, often at its first step in the second functional, once it is predicted to gain under 4 meV more in the first or 8 meV in the second, and that gain is counted. One that runs out of steps may have up to 50 meV left. The size correction (after Kumagai and Oba) uses a static permittivity of 12.1 to 13.5 by axis. Of two sites it is on the one that is lowest at a charge of +1, by 0.19 eV in PBEsol. Its other charges were started only there, and on another site its levels may differ.", "Aligned by the mean electrostatic potential, HSE06's valence-band top lies 0.80 eV below r²SCAN's, and its conduction-band bottom 0.21 eV above r²SCAN's, whose gap is 4.46 eV with the supercell's settings. Unless it is said below, a deep level stays put while those edges move, so its depth changes by that edge's shift.", "The formation energies and levels are from single points in our DFT code with r²SCAN, at the same k-point, on the structures that VASP relaxed: the perfect cell's and the defect's at charges of +1, 0 and −1. The elements' energies are our DFT code's too, as the chemical potentials are. The structures, the spins and the orbitals that decide which states count are VASP's. So are r²SCAN's own gap and band edges above.", "The level (+1/−1) takes more than one electron at once (negative U), and there the charge 0 lies 0.76 eV higher.", "At a charge of +1, it has 4 O at 1.69 to 1.71 Å, where Ge had 4 O at 1.74 to 1.77 Å. At a charge of −1, it has 3 O at 1.80 Å, where Ge had 4 O at 1.74 to 1.77 Å (of which 1 O is now 2.32 Å away), and 2 O atoms have moved 0.8 to 0.9 Å off their sites.", "O₂ is taken as no richer than at 1000 K and 1 bar, and all else is at 0 K. With the Fermi level less than 3.38 eV above the valence-band top, or less than 0.78 eV below the conduction-band bottom, its energy is below zero, so it would form until it had pushed the Fermi level back.", "Only the nearest neighbours are listed, so longer bonds may be left out. HSE06 often makes so wide a gap too narrow, by a few tenths of an eV or, in the widest, by over 2 eV, so levels may lie further from one edge or both than is given, and one just inside the true gap may be missed. The edges' error also passes into the formation energies of charged states, and of those with a shallow or localised carrier."]}, "run_times": {"this_property": ["Our DFT code, r²SCAN single point, 5 runs: from 36 s (56 atoms, 12 k-points) to 2.9 min (112 atoms, 1 k-point, charged cell) on 4 vCPUs, summing to 9.0 min.", "Our DFT code, HSE06 single point (56 atoms, 8 k-points): 2.8 min on 32 vCPUs (AMD EPYC).", "Our DFT code, r²SCAN single point with band energies (56 atoms, 30 k-points, bands at 4 k-points): 22 s on 16 vCPUs (AMD EPYC).", "Our DFT code, r²SCAN DFPT Γ-point phonons, permittivity and Born charges with their ground state (56 atoms, 12 k-points, further k-points of its own for the field's response): 6.8 min on 16 vCPUs (AMD EPYC).", "pydefect, finite-size charge corrections, 9 runs: 2 to 3 s each on 4 vCPUs, summing to 20 s.", "Its runs, timed or not, include those on the perfect crystal, and any on an element, but not those behind its hull of competing phases."]}}